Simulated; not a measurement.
{"formula": "K2Cr2VS6", "space_group": "C2/m", "property": "effective masses", "method": {"name": "r²SCAN without spin–orbit coupling or phonons, as the bare bands' conductivity masses, averaged over each edge's carriers at 300 K", "program": "The DFT code and BoltzTraP2 26.3.1", "known_error": "Our tests don't cover masses that fail their checks, or that are from a gap under 0.1 eV."}, "notes": ["Carrier masses, by BoltzTraP2 on the DFT code's bands in r²SCAN without spin–orbit coupling, whose gap is 0.09 eV. They are averaged over the carriers in all of a band edge's valleys at 300 K, with one relaxation time. Below, k is in the reciprocal axes of the conventional cell. The figures in these notes are only a guide, and aren't given as values.", "The remaining notes are on the crystal's structure and ground state.", "r²SCAN can choose the wrong magnetic order, or give one to a crystal that really has none."], "caution": "Some of these results are doubtful; see the notes after them.", "structure": {"cell": {"a": 6.132, "b": 10.495, "c": 7.651, "beta": 105.45}, "sites": [["K", "4g", 0, 0.1671, 0], ["Cr", "4h", 0, 0.3314, 0.5], ["V", "2c", 0, 0, 0.5], ["S", "4i", 0.2759, 0, 0.3236], ["S", "8j", 0.2278, 0.164, 0.6784]], "relaxed_in": "r²SCAN", "starting_structure": "a calculated one from the Alexandria database"}, "values": {"electron_mass_mₑ": null, "hole_mass_mₑ": null}, "ground_state": {"method": "r²SCAN", "program": "dft", "energy_above_hull_meV_per_atom": 43, "magnetic_order": "ferromagnetic", "kind_of_order_is_decided_in_this_method": false}, "notes_on_the_results": {"notes": ["Electrons, whose edge lies at Γ: 0.97 mₑ along a, 1.06 along b and 4.80 normal to the ab plane, with a harmonic mean of 1.37. Their density-of-states mass, that of one band with both spins which would hold as many carriers as all their valleys do, is 0.91 mₑ. At the edge's own wavevector, the next band of its spin lies 0.27 eV higher. Among the states within 0.1 eV of the edge, that vertical distance falls to about 0.18 eV. The other spin's edge lies about 0.87 eV higher.", "Holes, whose edge lies at the zone-boundary point k = (0, 1, 0): 0.89 mₑ at 8° from a, 1.13 along b and 6.60 at 8° from the normal to the ab plane, with a harmonic mean of 1.39. Their density-of-states mass, that of one band with both spins which would hold as many carriers as all their valleys do, is 1.98 mₑ. At the edge's own wavevector, the next band of its spin lies 0.29 eV lower. Among the states within 0.1 eV of the edge, that vertical distance falls to about 0.21 eV. The other spin's edge lies about 0.22 eV lower.", "With a gap under 0.1 eV the masses are unsure, since a slight error in the levels could close it, or change a light mass greatly.", "The remaining notes are on the crystal's structure and ground state.", "The magnetic order is undecided, since the lowest states are too close to rank with confidence.", "Calculated moments can open a gap as narrow as this crystal's in one that is really a metal, as r²SCAN's do in TaSe₂, though a real gap may also be wider."]}, "run_times": {"this_property": ["r²SCAN single point with band energies, 5 runs (11 atoms, 8×8×8 k-mesh, spin-polarised): from 49 s (bands at 253 k-points) to 1.8 min (bands at 320 k-points) on 16 vCPUs (Intel Xeon), summing to 6.4 min.", "BoltzTraP2, band interpolation and Boltzmann transport (11 atoms, 7 bands, 573 irreducible k-points): 9 s on 4 vCPUs (Intel Xeon).", "Together these used 1.7 vCPU-hours."]}}